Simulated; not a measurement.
{"formula": "LiAgSnCl4", "space_group": "Imma", "property": "refractive index and optical absorption", "method": {"name": "r²SCAN+rVV10 by independent particles, moved to HSE06's gap, without excitons, local fields, phonons or spin–orbit coupling", "program": "dft", "known_error": "In our tests on 54 crystals with direct gaps over 1.2 eV, it missed the refractive index measured below the gap by 3% on average, while Abbe numbers were about a quarter too high, and absorption near the edge was often only half the measured."}, "notes": ["The onsets share the error of HSE06's gap. In our tests on 80 compounds of Cu or Ag, HSE06 missed the measured gap by 0.35 eV on average, and was usually too narrow.", "The remaining notes are on the crystal's structure and ground state.", "r²SCAN+rVV10 puts Cu's and Ag's filled d levels too high, so such a compound's gap is typically 1 to 2 eV too narrow, and can close."], "values": {"refractive_index_at_long_wavelengths": 1.98, "electronic_permittivity": 3.91, "refractive_index_at_589_nm": 2.04, "refractive_index_at_589_nm_by_polarisation": {"along a": 2.04, "along b": 2.05, "along c": 2.05}, "birefringence_at_long_wavelengths": 0.011, "birefringence_at_589_nm": 0.014, "abbe_number": 20, "onset_of_direct_absorption_at_1_per_μm_eV": 4.12, "onset_above_band_gap_eV": 0.31, "onset_of_direct_absorption_at_10_per_μm_eV": 4.26, "direct_absorption_at_589_nm_per_μm": 0, "efficiency_of_an_ideal_solar_cell_0.5_μm_thick_by_direct_absorption_percent": 0.0}, "structure": {"cell": {"a": 7.73, "b": 8.05, "c": 11.094}, "sites": [["Li", "4e", 0, 0.25, 0.6401], ["Ag", "4c", 0.25, 0.25, 0.25], ["Sn", "4a", 0, 0, 0], ["Cl", "8h", 0, 0.0076, 0.254], ["Cl", "8i", 0.2404, 0.25, 0.5034]], "relaxed_in": "r²SCAN+rVV10", "starting_structure": "a calculated one from the Alexandria database"}, "ground_state": {"method": "r²SCAN+rVV10", "program": "dft", "energy_above_hull_meV_per_atom": 63, "magnetic_order": "none"}, "notes_on_the_results": {"notes": ["Every transition is moved up by 0.64 eV, which makes the least direct gap 4.08 eV, as in HSE06. The band gap in HSE06 is 3.81 eV, and without phonons nothing is absorbed between the two.", "The transition across r²SCAN+rVV10's least direct gap, at Γ, is forbidden or nearly so: its Kane energy 2|p|²/m is under 0.01 eV. The first transition at that point whose mean Kane energy is 1 eV or more lies 1.44 eV higher.", "Some polarisation reaches 1 per μm at 4.10 eV, and at 4.19 eV all of them do, a spread of 0.08 eV. By axis, it is first reached at 4.10 eV along a, 4.19 eV along b and 4.12 eV along c.", "Up to 11 eV, the mean ε₂, smoothed by 0.1 eV, has peaks of 2.8 at 4.7 eV, 5.1 at 5.2 eV and 6.3 at 7.4 eV."]}, "run_times": {"this_property": ["HSE06 single point with band energies (14 atoms, 16 k-points, bands at 5 k-points): 19 s on 16 vCPUs (Intel Xeon).", "r²SCAN+rVV10 single point with independent-particle optics (14 atoms, 48 k-points, 128 bands, k·p interpolation between the k-points): 2.2 min on 4 vCPUs (Intel Xeon).", "r²SCAN+rVV10 single point with independent-particle optics (14 atoms, 48 k-points, 1 k-point for the optics, 29 empty bands): 55 s on 4 vCPUs (Intel Xeon).", "Together these used 17 vCPU-minutes."]}}